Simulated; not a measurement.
{"formula": "ZrSiO4", "space_group": "I4_1/amd", "property": "the electronic and static permittivities, Born charges and optical vibrations at Γ", "method": {"name": "the dielectric response, starting from the crystal as relaxed in RPBE", "program": "our DFT code", "run_in": "RPBE", "as_run": ["Our DFT code calculated the response to a field and the vibrations at Γ by perturbation theory in RPBE, for the relaxed crystal."], "by_quantity": ["birefringence: RPBE, of the electrons alone, at long wavelengths; in size", "refractive index: RPBE, of the electrons alone, at long wavelengths"], "in_general": "Perturbation theory gives the electronic permittivity and, except in most magnets, the Born charges. Where it can't take the ground state's functional, another stands in. Harmonic vibrations give the ions' part. Against measurements, r²SCAN's electronic permittivity was typically 5% off (HSE06's 2%), at worst 31% high or 66% low, and the top frequency 3%. Across 120 crystals, r²SCAN's static permittivity was typically 4% off below 20, and 21% above. Our DFT code gives the electrons' response and force constants. A repeat uses VASP. Our own scripts take slopes where runs give only forces or Berry phases, impose symmetry and sum rules, find the modes, and apply Gonze and Lee's formulas."}, "notes": ["Our DFT code calculated the response to a field and the vibrations at Γ by perturbation theory in RPBE, for the relaxed crystal."], "structure": {"origin_choice": 2, "cell": {"a": 6.732, "c": 6.053}, "sites": [["Zr", "4a", 0, 0.75, 0.125], ["Si", "4b", 0, 0.25, 0.375], ["O", "16h", 0, 0.0668, 0.1946]], "relaxed_in": "RPBE", "starting_structure": "a measured one from the Crystallography Open Database"}, "values": {"electronic_permittivity": 4.17, "static_permittivity": 14.6, "refractive_index": 2.042, "birefringence": 0.066, "lowest_optical_vibration_at_Γ_in_cm⁻¹": 146, "highest_vibration_at_Γ_without_the_longitudinal_shift_in_cm⁻¹": 945, "highest_vibration_at_Γ_with_the_longitudinal_shift_in_cm⁻¹": 1032}, "notes_on_the_results": {"notes": ["Electronic permittivity ε∞, with the ions held: 4.08 in the plane of a and b and 4.35 along c, with a mean of 4.17. Well below the gap and above the vibrations, the mean gives a refractive index of 2.042, and the birefringence is 0.066, with the higher index for a field along c.", "Born charges in e, as means over directions: Zr +5.21, Si +3.62 (principal values +3.18, +3.18 and +4.49), O −2.21 (principal values −3.28, −2.23 and −1.12).", "Static permittivity, with the ions free and the cell held: 15.1 in the plane of a and b and 13.4 along c, with a mean of 14.6. Of the 10.4 that the ions add to the mean, 6.03 comes from the vibration at 240 cm⁻¹ (kinetic energy 49% Zr and 43% O), 2.56 from that at 303 cm⁻¹ (56% O and 43% Zr) and 0.96 from that at 805 cm⁻¹ (60% O and 39% Si). The polar vibrations' mean frequency, weighted by what each adds and taken over inverse squares, is 275 cm⁻¹.", "Optical vibrations at Γ, without the longitudinal shift, run from 146 to 945 cm⁻¹, and number 33. The lowest one's kinetic energy is 100% O, and the highest one's 64% O and 36% Si. With the field that a long polar wave brings, the highest frequency in any direction is 1032 cm⁻¹, and that vibration's kinetic energy is 52% O and 47% Si."]}, "run_times": {"this_calculation": ["Our DFT code, RPBE DFPT Γ-point phonons, permittivity and Born charges with their ground state (12 atoms, 4×4×4 k-mesh, 4×4×4 k-mesh for the field's response in a reduced basis): 73 s on 4 vCPUs (Intel Xeon)."]}}